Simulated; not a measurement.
{"formula": "TmVO3", "space_group": "Pnma", "property": "infrared spectrum", "method": {"name": "r²SCAN+U (U = 1 eV on V), from the harmonic vibrations at Γ and the Born charges, with those charges from Berry phases, and with the electronic permittivity in HSE06", "program": "our DFT code", "known_error": "In our tests of r²SCAN on 200 measured infrared and Raman lines of 41 crystals, half of the frequencies were within 1.6% and nine in ten within 7%, soft ones worst, but no intensity was compared with a measurement; none of those tests used our PAW files with 4f in the core or was on a magnet."}, "notes": ["In our tests HSE06's electronic permittivity was 5% below the measured one in MnO, and 7 to 25% below PBEsol+U's in four oxides.", "By symmetry, the optical modes are 7Ag + 5B1g + 7B2g + 5B3g, seen in Raman spectra alone; 9B1u + 7B2u + 9B3u, seen in infrared spectra alone; and 8Au, seen in neither.", "Only a few kinds of bond are examined in naming a mode's motion, so it may also stretch others.", "The lines are at their harmonic, transverse frequencies. Stability away from Γ wasn't calculated. Intensities are areas, averaged over directions and for a mole of the formula as it's written. A relative one has the largest as 100, and is null where symmetry forbids the line. Brackets give the direction of the field that is absorbed. Only the main shares of the kinetic energy are given.", "The remaining notes are on the crystal's structure and ground state.", "Tm is calculated as trivalent, with its 4f electrons held in the core, so their moment and levels are left out. Its PAW file is pslibrary's, regenerated with an added f projector that was set by agreement with VASP.", "Tm's empty 4f level may really lie below the conduction band, and narrow the gap.", "In our tests on oxides, the gap in r²SCAN with a U missed measured ones by 0.5 eV on average, and was about as often too wide as too narrow.", "r²SCAN+U can choose the wrong magnetic order, or give one to a crystal that really has none."], "caution": "Some of these results are doubtful; see the notes after them.", "structure": {"cell": {"a": 5.566, "b": 7.488, "c": 5.223}, "sites": [["Tm", "4c", 0.0742, 0.25, 0.4745], ["V", "4a", 0, 0, 0], ["O", "4c", 0.4556, 0.25, 0.6237], ["O", "8d", 0.1991, 0.5622, 0.6826]], "relaxed_in": "r²SCAN+U (U = 1 eV on V)", "starting_structure": "a calculated one from the Materials Project"}, "values": {"infrared_active_lines": 25, "strongest_line_cm-1": 383, "its_intensity_km_per_mol": 667, "total_intensity_km_per_mol": 4794, "highest_polar_longitudinal_frequency_cm-1": 750, "lines": [{"frequency_cm-1": 72, "symmetry": "Au", "relative_intensity": null, "raman_active": false, "kinetic_energy": "Tm 81%"}, {"frequency_cm-1": 104, "symmetry": "B2g", "relative_intensity": null, "raman_active": true, "kinetic_energy": "Tm 97%"}, {"frequency_cm-1": 112, "symmetry": "Ag", "relative_intensity": null, "raman_active": true, "kinetic_energy": "Tm 98%"}, {"frequency_cm-1": 113, "symmetry": "B3u (∥ a)", "relative_intensity": 0, "raman_active": false, "kinetic_energy": "Tm 88%"}, {"frequency_cm-1": 114, "symmetry": "B3g", "relative_intensity": null, "raman_active": true, "kinetic_energy": "Tm 95%"}, {"frequency_cm-1": 123, "symmetry": "B1g", "relative_intensity": null, "raman_active": true, "kinetic_energy": "Tm 81%, O 19%"}, {"frequency_cm-1": 130, "symmetry": "B1u (∥ c)", "relative_intensity": 1, "raman_active": false, "kinetic_energy": "Tm 88%"}, {"frequency_cm-1": 135, "symmetry": "Ag", "relative_intensity": null, "raman_active": true, "kinetic_energy": "Tm 93%"}, {"frequency_cm-1": 156, "symmetry": "B2u (∥ b)", "relative_intensity": 32, "raman_active": false, "kinetic_energy": "O 49%, Tm 27%, V 24%"}, {"frequency_cm-1": 163, "symmetry": "B2g", "relative_intensity": null, "raman_active": true, "kinetic_energy": "Tm 99%"}, {"frequency_cm-1": 173, "symmetry": "Au", "relative_intensity": null, "raman_active": false, "kinetic_energy": "V 44%, O 40%, Tm 17%"}, {"frequency_cm-1": 180, "symmetry": "B1u (∥ c)", "relative_intensity": 30, "raman_active": false, "kinetic_energy": "Tm 34%, O 34%, V 32%"}, {"frequency_cm-1": 198, "symmetry": "B2u (∥ b)", "relative_intensity": 0, "raman_active": false, "kinetic_energy": "V 76%, O 18%"}, {"frequency_cm-1": 213, "symmetry": "B3u (∥ a)", "relative_intensity": 27, "raman_active": false, "kinetic_energy": "V 38%, Tm 36%, O 26%"}, {"frequency_cm-1": 230, "symmetry": "Au", "relative_intensity": null, "raman_active": false, "kinetic_energy": "V 85%"}, {"frequency_cm-1": 254, "symmetry": "B1g", "relative_intensity": null, "raman_active": true, "kinetic_energy": "O 85%"}, {"frequency_cm-1": 275, "symmetry": "B3u (∥ a)", "relative_intensity": 22, "raman_active": false, "kinetic_energy": "V 61%, O 38%"}, {"frequency_cm-1": 276, "symmetry": "Ag", "relative_intensity": null, "raman_active": true, "kinetic_energy": "O 93%"}, {"frequency_cm-1": 282, "symmetry": "Au", "relative_intensity": null, "raman_active": false, "kinetic_energy": "O 69%, V 31%"}, {"frequency_cm-1": 301, "symmetry": "B3g", "relative_intensity": null, "raman_active": true, "kinetic_energy": "O 96%"}, {"frequency_cm-1": 305, "symmetry": "B3u (∥ a)", "relative_intensity": 4, "raman_active": false, "kinetic_energy": "O 76%, V 19%"}, {"frequency_cm-1": 317, "symmetry": "B2u (∥ b)", "relative_intensity": 62, "raman_active": false, "kinetic_energy": "V 66%, O 34%"}, {"frequency_cm-1": 330, "symmetry": "B1u (∥ c)", "relative_intensity": 8, "raman_active": false, "kinetic_energy": "V 65%, O 31%"}, {"frequency_cm-1": 332, "symmetry": "B2g", "relative_intensity": null, "raman_active": true, "kinetic_energy": "O 99%"}, {"frequency_cm-1": 334, "symmetry": "B1u (∥ c)", "relative_intensity": 4, "raman_active": false, "kinetic_energy": "O 61%, V 38%"}, {"frequency_cm-1": 347, "symmetry": "B1u (∥ c)", "relative_intensity": 15, "raman_active": false, "kinetic_energy": "O 57%, V 40%"}, {"frequency_cm-1": 350, "symmetry": "Ag", "relative_intensity": null, "raman_active": true, "kinetic_energy": "O 100%"}, {"frequency_cm-1": 361, "symmetry": "B1g", "relative_intensity": null, "raman_active": true, "kinetic_energy": "O 98%"}, {"frequency_cm-1": 362, "symmetry": "B2u (∥ b)", "relative_intensity": 0, "raman_active": false, "kinetic_energy": "V 71%, O 27%"}, {"frequency_cm-1": 362, "symmetry": "Au", "relative_intensity": null, "raman_active": false, "kinetic_energy": "V 73%, O 27%"}, {"frequency_cm-1": 369, "symmetry": "B3u (∥ a)", "relative_intensity": 1, "raman_active": false, "kinetic_energy": "V 55%, O 39%"}, {"frequency_cm-1": 373, "symmetry": "B2g", "relative_intensity": null, "raman_active": true, "kinetic_energy": "O 98%"}, {"frequency_cm-1": 383, "symmetry": "B3u (∥ a)", "relative_intensity": 100, "raman_active": false, "kinetic_energy": "V 50%, O 50%"}, {"frequency_cm-1": 400, "symmetry": "Au", "relative_intensity": null, "raman_active": false, "kinetic_energy": "O 59%, V 40%", "motion": "stretches V–O"}, {"frequency_cm-1": 408, "symmetry": "B2u (∥ b)", "relative_intensity": 93, "raman_active": false, "kinetic_energy": "O 74%, V 25%", "motion": "stretches V–O"}, {"frequency_cm-1": 415, "symmetry": "B1u (∥ c)", "relative_intensity": 45, "raman_active": false, "kinetic_energy": "V 64%, O 31%", "motion": "stretches V–O"}, {"frequency_cm-1": 440, "symmetry": "Ag", "relative_intensity": null, "raman_active": true, "kinetic_energy": "O 99%"}, {"frequency_cm-1": 457, "symmetry": "B1u (∥ c)", "relative_intensity": 62, "raman_active": false, "kinetic_energy": "O 74%, V 25%", "motion": "stretches V–O"}, {"frequency_cm-1": 459, "symmetry": "B3g", "relative_intensity": null, "raman_active": true, "kinetic_energy": "O 100%"}, {"frequency_cm-1": 461, "symmetry": "Ag", "relative_intensity": null, "raman_active": true, "kinetic_energy": "O 99%"}, {"frequency_cm-1": 487, "symmetry": "B3u (∥ a)", "relative_intensity": 43, "raman_active": false, "kinetic_energy": "O 81%, V 19%", "motion": "stretches V–O"}, {"frequency_cm-1": 492, "symmetry": "B3g", "relative_intensity": null, "raman_active": true, "kinetic_energy": "O 100%", "motion": "stretches V–O"}, {"frequency_cm-1": 497, "symmetry": "B2g", "relative_intensity": null, "raman_active": true, "kinetic_energy": "O 99%"}, {"frequency_cm-1": 509, "symmetry": "Au", "relative_intensity": null, "raman_active": false, "kinetic_energy": "O 85%, V 15%", "motion": "stretches V–O"}, {"frequency_cm-1": 518, "symmetry": "B2u (∥ b)", "relative_intensity": 0, "raman_active": false, "kinetic_energy": "O 86%", "motion": "stretches V–O"}, {"frequency_cm-1": 523, "symmetry": "B1g", "relative_intensity": null, "raman_active": true, "kinetic_energy": "O 100%", "motion": "stretches V–O"}, {"frequency_cm-1": 523, "symmetry": "B1u (∥ c)", "relative_intensity": 0, "raman_active": false, "kinetic_energy": "O 96%"}, {"frequency_cm-1": 536, "symmetry": "B2g", "relative_intensity": null, "raman_active": true, "kinetic_energy": "O 100%"}, {"frequency_cm-1": 540, "symmetry": "B3u (∥ a)", "relative_intensity": 31, "raman_active": false, "kinetic_energy": "O 88%", "motion": "stretches V–O"}, {"frequency_cm-1": 540, "symmetry": "B2u (∥ b)", "relative_intensity": 52, "raman_active": false, "kinetic_energy": "O 94%", "motion": "stretches V–O"}, {"frequency_cm-1": 541, "symmetry": "Au", "relative_intensity": null, "raman_active": false, "kinetic_energy": "O 94%", "motion": "stretches V–O"}, {"frequency_cm-1": 547, "symmetry": "Ag", "relative_intensity": null, "raman_active": true, "kinetic_energy": "O 100%", "motion": "stretches V–O"}, {"frequency_cm-1": 566, "symmetry": "B1u (∥ c)", "relative_intensity": 41, "raman_active": false, "kinetic_energy": "O 95%", "motion": "stretches V–O"}, {"frequency_cm-1": 569, "symmetry": "B3u (∥ a)", "relative_intensity": 44, "raman_active": false, "kinetic_energy": "O 82%, V 18%", "motion": "stretches V–O"}, {"frequency_cm-1": 665, "symmetry": "B1g", "relative_intensity": null, "raman_active": true, "kinetic_energy": "O 98%", "motion": "stretches V–O"}, {"frequency_cm-1": 678, "symmetry": "B2g", "relative_intensity": null, "raman_active": true, "kinetic_energy": "O 100%", "motion": "stretches V–O"}, {"frequency_cm-1": 702, "symmetry": "B3g", "relative_intensity": null, "raman_active": true, "kinetic_energy": "O 100%", "motion": "stretches V–O"}]}, "ground_state": {"method": "r²SCAN+U", "program": "our DFT code", "energy_above_hull_meV_per_atom": 0, "magnetic_order_without_4f_moments": "antiferromagnetic"}, "notes_on_the_results": {"notes": ["The second strongest line, at 408 cm⁻¹, is 93% as strong as the strongest, so a small error could make them change places.", "The Born charges, as means over directions and each element's atoms, are 3.93 for Tm, 3.63 for V and −2.52 for O. A line's dipole needn't follow from the mean Born charges, since their principal values run from 2.81 to 4.18 for V and from −3.48 to −1.83 for O."]}, "run_times": {"this_property": ["Our DFT code, r²SCAN+U finite-difference Γ-point phonons with their ground state (20 atoms, 96 k-points, spin-polarised): 21 min on 16 vCPUs (AMD EPYC).", "Our DFT code, r²SCAN+U single point with Berry-phase polarisation, 18 runs (20 atoms, 245 k-points, spin-polarised): 26 s to 2.0 min each on 16 vCPUs (AMD EPYC), summing to 25 min.", "Our DFT code, HSE06 single point (20 atoms, 36 k-points, spin-polarised): 6.9 min on 16 vCPUs (AMD EPYC).", "Our DFT code, HSE06 DFPT permittivity and Born charges with their ground state (20 atoms, 36 k-points, spin-polarised): 22 min on 32 vCPUs (AMD EPYC).", "Together these used 26 vCPU-hours."]}}